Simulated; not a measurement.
{"formula": "Li2(OH)Cl", "space_group": "Pnma", "property": "Bader charges", "method": {"name": "r²SCAN, with Bader's analysis of the density", "program": "our DFT code", "known_error": "In our tests on over 100 crystals, our DFT code's and VASP's mean charges of an element differed by 0.01 e in the median, and by about 0.3 e at most, in perchlorates, where our DFT code's match a calculation with all the electrons."}, "notes": ["A Bader charge is not an oxidation state: in a salt it's usually smaller, and in an alloy it also counts how the atoms share the space.", "Our own script averages the atoms' charges, and gives any maximum of the density on a bond between two like atoms of a non-metal or metalloid to those atoms.", "The remaining notes are on the crystal's structure and ground state.", "The gap in r²SCAN is typically 20 to 30% too narrow, by our tests."], "structure": {"cell": {"a": 9.619, "b": 5.398, "c": 5.665}, "sites": [["Li", "8d", 0.1189, 0.0002, 0.0654], ["O", "4c", 0.4792, 0.25, 0.3889], ["H", "4c", 0.4447, 0.25, 0.2288], ["Cl", "4c", 0.2969, 0.25, 0.8854]], "relaxed_in": "r²SCAN", "starting_structure": "a calculated one from the Materials Project"}, "values": {"mean_charges_e": {"Li": 0.9, "O": -1.47, "H": 0.57, "Cl": -0.89}, "mean_basin_volumes_Å3": {"Li": 3.3, "O": 21.4, "H": 2.9, "Cl": 38.6}}, "ground_state": {"method": "r²SCAN", "program": "our DFT code", "energy_above_hull_meV_per_atom": 2, "magnetic_order": "none"}, "notes_on_the_results": {"notes": ["The basins leave out 5% of the cell, where the density is under 0.001 electrons per bohr³."]}, "run_times": {"this_property": ["Our DFT code, r²SCAN single point with Bader charges (20 atoms, 144 k-points): 26 s on 4 vCPUs (Intel Xeon)."]}}